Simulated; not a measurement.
{"formula": "Mn3IrSi", "space_group": "P2_13", "property": "relaxed structure and formation energy", "method": {"name": "r²SCAN", "program": "dft", "known_error": "On magnetic metals in our tests, it missed measured formation enthalpies by 0.08 eV per atom and volumes by 2% on average. Its competing phases and elements may have used one too. Put on one zero, their energies agreed within 0.13 meV per atom in nine of ten, but about one magnetic run in fifty ended in another state."}, "notes": ["A learned potential took the relaxation's first steps, and DFT finished it. No distortion of lower symmetry was looked for, except any that an order of spins or orbitals brings, so the crystal may be unstable against one.", "The values with spin–orbit coupling rest on a further run, with no atom moved and the spins started along c. All the others leave it out.", "The hull is built from a list of measured and predicted phases of these elements, in the same method. Most of those were relaxed by a learned potential and then loosely by DFT, which in a few left the potential's cell as it was.", "In our tests the cohesive energies of 22 transition metals missed by 0.4 eV per atom on average, and a compound carries its elements' errors in proportion.", "The states at the Fermi level are averaged over about 0.1 eV.", "The formation energy is relative to antiferromagnetic δ-Mn (lower in r²SCAN than its usual form), fcc Ir and diamond Si.", "Our list of phases has no other structure of this formula, so none was compared.", "r²SCAN can give a metal moments that are too large, or that the real one lacks, and can choose the wrong order.", "r²SCAN's large moments on Mn made several metals' volumes over 5% too large in our tests."], "caution": "Some of these results are doubtful; see the notes after them.", "values": {"formation_energy_eV_per_atom": -0.483, "energy_above_hull_meV_per_atom": 0, "cohesive_energy_eV_per_atom": 4.78, "band_gap_eV": 0.0, "states_at_fermi_level_per_eV_per_atom": 0.43, "unenhanced_sommerfeld_coefficient_mJ_per_K2_per_mol_of_atoms": 1.01, "density_g_per_cm3": 9.2, "volume_Å3_per_atom": 13.9, "magnetic_order": "ferrimagnetic", "kind_of_order_is_decided_in_this_method": false, "net_moment_μB_per_formula_unit": 3.4, "formation_energy_with_spin_orbit_eV_per_atom": -0.48, "band_gap_with_spin_orbit_eV": 0.0, "states_at_fermi_level_with_spin_orbit_per_eV_per_atom": 0.43, "dimensions_of_bonding": 3, "is_polar": false, "nearest_neighbours_Å": {"Ir–Si": 2.44, "Mn–Si": 2.62}, "neighbours": {"Mn": "3 Si (1 at 2.62, 1 at 2.74 and 1 at 2.81 Å), 3 Ir (1 at 2.69, 1 at 2.73 and 1 at 2.75 Å) and 6 Mn (2 at 2.71, 2 at 2.72 and 2 at 2.79 Å)", "Ir": "3 Si at 2.44 Å and 9 Mn (3 at 2.69, 3 at 2.73 and 3 at 2.75 Å) [icosahedron]", "Si": "3 Ir at 2.44 Å and 9 Mn (3 at 2.62, 3 at 2.74 and 3 at 2.81 Å) [icosahedron]"}, "lowest_mixture_of_other_formulas": [{"formula": "MnIrSi", "space_group": "Pnma", "share_of_atoms": 0.36, "formation_energy_eV_per_atom": -0.715, "structure_is_from": "the Materials Project"}, {"formula": "Mn3Ir", "space_group": "Pm-3m", "share_of_atoms": 0.32, "formation_energy_eV_per_atom": -0.363, "structure_is_by_analogy": true}, {"formula": "Mn3Si", "space_group": "I4/mmm", "share_of_atoms": 0.32, "formation_energy_eV_per_atom": -0.283, "structure_is_from": "our own calculations"}], "energy_above_that_mixture_meV_per_atom": -19}, "structure": {"cell": {"a": 6.526}, "sites": [["Mn", "12b", 0.0439, 0.1308, 0.7946], ["Ir", "4a", 0.5671, 0.5671, 0.5671], ["Si", "4a", 0.1863, 0.1863, 0.1863]], "relaxed_in": "r²SCAN", "before_relaxation": {"source": "a calculated one from the Materials Project", "space_group": "P2_13", "cell": {"a": 6.376}, "sites": [["Mn", "12b", 0.0385, 0.1201, 0.7976], ["Ir", "4a", 0.5647, 0.5647, 0.5647], ["Si", "4a", 0.1903, 0.1903, 0.1903]]}}, "measured": ["The measured magnetic order is antiferromagnetic, at 5 K, by neutron diffraction, on a powder, with moments at nearly 120° to each other (Hall et al., Physical Review Materials, 2023).", "The measured ordered moment of its Mn atoms is 2.97 μB, by neutron diffraction, on a powder (quoted by Hall et al., Physical Review Materials, 2023).", "The measured Néel temperature is 230 K, by heat capacity and magnetic susceptibility, on a polycrystal (Hall et al., Physical Review Materials, 2023).", "A real order can be non-collinear, or repeat over a longer distance than any of the few arrangements that are calculated.", "An ordered moment that is measured by neutrons includes the orbital part, and in an antiferromagnet is lowered by zero-point fluctuations of the spins, while a calculated one is the spin within a sphere."], "notes_on_the_results": {"notes": ["The relaxed crystal is itself among the listed phases, one from the Materials Project, and the Materials Project or the COD lists a sample in its space group.", "The magnetic order is undecided, since the lowest states are too close to rank with confidence.", "A non-collinear magnetic order, of which none was calculated, is likely to be lower.", "In its magnetic order, a distortion strains the crystal by up to 1.6% and shifts atoms by up to 0.07 Å, which is averaged out in the structure that is given."]}, "run_times": {"relaxation_and_ground_state": ["r²SCAN single point (20 atoms, 32 k-points, spin-polarised): 20 s on 4 vCPUs (AMD EPYC).", "r²SCAN single point, 52 runs (spin-polarised): from 20 s (20 atoms, 256 k-points, light settings) to 2.1 min (20 atoms, 250 k-points, light settings) on 16 vCPUs, summing to 52 min.", "r²SCAN relaxation, 5 runs (20 atoms, 128 k-points, spin-polarised): from 34 s to 2.2 min (both of those: 7 steps) on 16 vCPUs (AMD EPYC), summing to 6.0 min.", "r²SCAN single point with band energies (20 atoms, 320 k-points, bands at 158 k-points, spin-polarised): 1.8 min on 16 vCPUs (AMD EPYC).", "r²SCAN single point with density of states (20 atoms, 5×5×5 k-mesh, 10×10×10 k-mesh for the density of states, spin-polarised): 68 s on 16 vCPUs (AMD EPYC).", "r²SCAN+SOC single point with density of states (20 atoms, 5×5×5 k-mesh, 10×10×10 k-mesh for the density of states): 35 min on 16 vCPUs (AMD EPYC).", "Together these used 26 vCPU-hours."]}}